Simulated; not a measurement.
{"material": "monolayer SnO on In(101)", "family": "contacts to monolayer semiconductors", "design": {"channel": "SnO", "contact": "In", "face": null}, "system": "monolayer SnO on In(101)", "channel": "SnO", "contact": "In", "contact_structure": "body-centred tetragonal", "contact_face": "(101)", "method": "One unstrained sheet on a slab of the contact, relaxed in r²SCAN+rVV10 by our DFT code, with 0.1 eV of Gaussian smearing, from a structure that the learned potential PET-MAD had chosen and relaxed. The free sheet's HSE06 band edges, with spin–orbit shifts from r²SCAN in VASP, are placed by the electrostatic potential at the sheet's innermost atoms. The values are the cells' weighted mean.", "check_against_measurements": {"summary": "Against published spectra of 18 monolayers on clean conductors (such as those of Bruix et al.), hole barriers were 0.20 eV off (root mean square, and 0.64 at worst), and the change from one channel to another 0.13 eV off, while three monolayer transistors' electron barriers (Xing et al. and Liu et al.) were 0.16 to 0.63 eV under the calculated ones. The change from one contact to another is much less sure: in those spectra it was 0.23 eV off, no better than predicting no change (0.20), and in devices, mostly of thicker flakes that were calculated as one sheet, it was 0.34 eV off against 0.42, a gain that rests on one laboratory's series, with only 5 of 14 large calculated changes measured at half their size or more. One more measured contact gave no result, as its relaxation didn't settle. A later comparison, with one spectrum each of MoSSe, WSSe, PtTe₂, phosphorene, arsenene and PbI₂ (such as that of Sakano et al.), was worse: their hole barriers were 0.38 eV off (0.73 for phosphorene), and a change of channel 0.41 eV, against 0.73 for predicting none. Beyond those, only the dichalcogenides of Mo and W, PtSe₂, InSe and GaSe were compared. The other properties, the metallic compounds and most of the other contacts weren't.", "properties": {"electron barrier": {"bar": "missed, with an error of 0.23 eV in a change of contact in spectra, against 0.20 for predicting no change, though it met the bar in devices and, over all the spectra, for a change of channel", "least_change_taken_as_resolved": "0.45 eV"}, "hole barrier": {"bar": "missed, with an error of 0.23 eV in a change of contact in spectra, against 0.20 for predicting no change, though it met the bar in devices and, over all the spectra, for a change of channel", "least_change_taken_as_resolved": "0.45 eV"}}, "failed": {"a barrier's change between two contacts, against spectra": "an error in a change of 0.23 eV, against a bar of 0.40 and 0.20 for predicting no change, though it beat that against devices"}}, "limits": "This is an ideal, clean and static contact to an undoped sheet, unlike a metal that is evaporated straight onto one. The free sheet's edges are moved rigidly, which leaves out the contact's screening of the gap and the mixing of their states. Barriers read from transistors can be far lower. Only pure Fe, Co and Ni have spin, and no charge density wave is looked for, though a contact's free top layer can relax into one. The sheet can shift one thin slab's work function by up to about 0.3 eV.", "definitions": "The electron barrier is the sheet's conduction edge less the Fermi level, and the hole barrier the Fermi level less its valence edge. The spacing is between the two facing planes of atoms. The work of separation parts the two without letting either relax.", "free_sheet": {"structure": "litharge type", "lattice_A": [3.755, 3.755], "ionisation_energy_eV": 6.131, "electron_affinity_eV": 2.143}, "values": {"electron_barrier_eV": 1.559, "hole_barrier_eV": 2.429, "work_function_of_slab_underside_eV": 3.925, "vacuum_level_change_on_adding_sheet_eV": -0.171, "rigid_work_of_separation_J_per_m2": 0.382, "spacing_between_outer_planes_A": 3.165}, "cells": [{"contact_thickness": "4 planes", "contact_strains": [0.009, -0.0206], "area_A2": 112.79, "weight": 0.5, "values": {"electron_barrier_eV": 1.55, "hole_barrier_eV": 2.438, "work_function_of_slab_underside_eV": 3.882, "vacuum_level_change_on_adding_sheet_eV": -0.142, "rigid_work_of_separation_J_per_m2": 0.399, "spacing_between_outer_planes_A": 3.194}, "largest_force_eV_per_A": 0.009, "structure_from_learned_potential": {"cell_A": [[3.755, 7.51, 0.0], [-11.265, 7.51, 0.0], [0.0, 0.0, 27.741]], "symbols": ["Sn", "Sn", "O", "O", "Sn", "Sn", "O", "O", "Sn", "Sn", "O", "O", "Sn", "Sn", "O", "O", "Sn", "Sn", "O", "O", "Sn", "Sn", "O", "O", "Sn", "Sn", "O", "O", "Sn", "Sn", "O", "O", "In", "In", "In", "In", "In", "In", "In", "In", "In", "In", "In", "In", "In", "In", "In", "In", "In", "In", "In", "In", "In", "In", "In", "In", "In", "In", "In", "In", "In", "In", "In", "In", "In", "In", "In", "In", "In", "In", "In", "In", "In", "In", "In", "In", "In", "In", "In", "In"], "positions_A": [[-13.435, 17.553, 20.715], [-11.56, 19.43, 18.361], [-13.438, 19.438, 19.534], [-11.567, 17.552, 19.523], [-13.426, 21.305, 20.717], [-11.545, 23.182, 18.358], [-13.437, 23.189, 19.528], [-11.557, 21.309, 19.535], [-9.722, 13.793, 20.728], [-7.818, 15.651, 18.412], [-9.698, 15.66, 19.533], [-7.815, 13.782, 19.578], [-9.704, 17.544, 20.718], [-7.824, 19.411, 18.364], [-9.687, 19.417, 19.543], [-7.817, 17.53, 19.542], [-9.684, 21.303, 20.718], [-7.825, 23.18, 18.351], [-9.682, 23.183, 19.548], [-7.818, 21.297, 19.516], [-5.903, 10.034, 20.728], [-4.044, 11.924, 18.365], [-5.928, 11.917, 19.547], [-4.046, 10.046, 19.528], [-5.918, 13.788, 20.741], [-4.053, 15.681, 18.41], [-5.936, 15.667, 19.561], [-4.053, 13.808, 19.542], [-5.952, 17.546, 20.741], [-4.058, 19.42, 18.435], [-5.944, 19.418, 19.549], [-4.057, 17.554, 19.578], [-7.877, 11.871, 15.296], [-5.17, 9.924, 15.129], [-2.263, 8.147, 15.256], [0.675, 6.318, 15.123], [-8.223, 8.69, 15.269], [-5.458, 6.796, 15.138], [-2.536, 5.082, 15.256], [0.344, 3.161, 15.154], [-8.59, 5.547, 15.171], [-5.742, 3.698, 15.224], [-2.777, 1.968, 15.144], [-0.029, 0.02, 15.275], [1.697, 4.564, 12.41], [-6.751, 10.197, 12.41], [-3.935, 8.319, 12.41], [-1.119, 6.442, 12.41], [-9.88, 8.945, 12.41], [-7.064, 7.068, 12.41], [-4.248, 5.19, 12.41], [-1.432, 3.313, 12.41], [-6.438, 13.326, 12.41], [-3.622, 11.448, 12.41], [-0.806, 9.571, 12.41], [2.01, 7.693, 12.41], [-0.047, 4.748, 9.732], [-8.496, 10.38, 9.732], [-5.679, 8.503, 9.732], [-2.863, 6.625, 9.732], [-0.36, 1.619, 9.732], [-8.808, 7.251, 9.732], [-5.992, 5.374, 9.732], [-3.176, 3.496, 9.732], [-8.183, 13.509, 9.732], [-5.366, 11.632, 9.732], [-2.55, 9.754, 9.732], [0.266, 7.877, 9.732], [-1.792, 4.932, 7.0], [1.025, 3.054, 7.0], [-7.424, 8.686, 7.0], [-4.608, 6.809, 7.0], [-2.104, 1.802, 7.0], [-10.553, 7.435, 7.0], [-7.737, 5.557, 7.0], [-4.921, 3.68, 7.0], [1.338, 6.183, 7.0], [-7.111, 11.816, 7.0], [-4.295, 9.938, 7.0], [-1.479, 8.061, 7.0]]}, "structure_after_dft": {"cell_A": [[3.755, 7.51, 0.0], [-11.265, 7.51, 0.0], [0.0, 0.0, 27.741]], "symbols": ["Sn", "Sn", "O", "O", "Sn", "Sn", "O", "O", "Sn", "Sn", "O", "O", "Sn", "Sn", "O", "O", "Sn", "Sn", "O", "O", "Sn", "Sn", "O", "O", "Sn", "Sn", "O", "O", "Sn", "Sn", "O", "O", "In", "In", "In", "In", "In", "In", "In", "In", "In", "In", "In", "In", "In", "In", "In", "In", "In", "In", "In", "In", "In", "In", "In", "In", "In", "In", "In", "In", "In", "In", "In", "In", "In", "In", "In", "In", "In", "In", "In", "In", "In", "In", "In", "In", "In", "In", "In", "In"], "positions_A": [[-13.43, 17.553, 20.68], [-11.559, 19.434, 18.318], [-13.433, 19.439, 19.513], [-11.565, 17.553, 19.493], [-13.418, 21.304, 20.685], [-11.55, 23.19, 18.314], [-13.438, 23.192, 19.513], [-11.557, 21.313, 19.498], [-9.728, 13.792, 20.723], [-7.824, 15.655, 18.404], [-9.701, 15.658, 19.544], [-7.819, 13.78, 19.581], [-9.719, 17.553, 20.703], [-7.822, 19.41, 18.354], [-9.692, 19.42, 19.53], [-7.822, 17.53, 19.557], [-9.696, 21.31, 20.686], [-7.814, 23.177, 18.325], [-9.681, 23.185, 19.519], [-7.82, 21.294, 19.519], [-5.902, 10.031, 20.704], [-4.043, 11.919, 18.334], [-5.93, 11.914, 19.532], [-4.043, 10.045, 19.518], [-5.916, 13.779, 20.725], [-4.059, 15.676, 18.388], [-5.939, 15.662, 19.558], [-4.051, 13.8, 19.536], [-5.951, 17.542, 20.734], [-4.068, 19.424, 18.419], [-5.947, 19.415, 19.556], [-4.062, 17.55, 19.567], [-7.856, 11.888, 15.201], [-5.077, 10.008, 15.128], [-2.232, 8.14, 15.186], [0.619, 6.274, 15.132], [-8.172, 8.746, 15.174], [-5.38, 6.863, 15.148], [-2.528, 5.037, 15.182], [0.298, 3.139, 15.15], [-8.511, 5.628, 15.135], [-5.684, 3.733, 15.187], [-2.822, 1.908, 15.147], [-0.033, 0.013, 15.19], [1.697, 4.564, 12.405], [-6.751, 10.197, 12.405], [-3.935, 8.319, 12.405], [-1.119, 6.442, 12.405], [-9.88, 8.945, 12.405], [-7.064, 7.068, 12.405], [-4.248, 5.19, 12.405], [-1.432, 3.313, 12.405], [-6.438, 13.326, 12.405], [-3.622, 11.448, 12.405], [-0.806, 9.571, 12.405], [2.01, 7.693, 12.405], [-0.047, 4.748, 9.758], [-8.496, 10.38, 9.758], [-5.679, 8.503, 9.758], [-2.863, 6.625, 9.758], [-0.36, 1.619, 9.758], [-8.808, 7.251, 9.758], [-5.992, 5.374, 9.758], [-3.176, 3.496, 9.758], [-8.183, 13.509, 9.758], [-5.366, 11.632, 9.758], [-2.55, 9.754, 9.758], [0.266, 7.877, 9.758], [-1.792, 4.932, 7.061], [1.025, 3.054, 7.061], [-7.424, 8.686, 7.061], [-4.608, 6.809, 7.061], [-2.104, 1.802, 7.061], [-10.553, 7.435, 7.061], [-7.737, 5.557, 7.061], [-4.921, 3.68, 7.061], [1.338, 6.183, 7.061], [-7.111, 11.816, 7.061], [-4.295, 9.938, 7.061], [-1.479, 8.061, 7.061]]}}, {"contact_thickness": "5 planes", "contact_strains": [0.009, -0.0206], "area_A2": 112.79, "weight": 0.5, "values": {"electron_barrier_eV": 1.568, "hole_barrier_eV": 2.42, "work_function_of_slab_underside_eV": 3.968, "vacuum_level_change_on_adding_sheet_eV": -0.2, "rigid_work_of_separation_J_per_m2": 0.365, "spacing_between_outer_planes_A": 3.137}, "largest_force_eV_per_A": 0.009, "structure_from_learned_potential": {"cell_A": [[3.755, 7.51, 0.0], [-11.265, 7.51, 0.0], [0.0, 0.0, 30.481]], "symbols": ["Sn", "Sn", "O", "O", "Sn", "Sn", "O", "O", "Sn", "Sn", "O", "O", "Sn", "Sn", "O", "O", "Sn", "Sn", "O", "O", "Sn", "Sn", "O", "O", "Sn", "Sn", "O", "O", "Sn", "Sn", "O", "O", "In", "In", "In", "In", "In", "In", "In", "In", "In", "In", "In", "In", "In", "In", "In", "In", "In", "In", "In", "In", "In", "In", "In", "In", "In", "In", "In", "In", "In", "In", "In", "In", "In", "In", "In", "In", "In", "In", "In", "In", "In", "In", "In", "In", "In", "In", "In", "In", "In", "In", "In", "In", "In", "In", "In", "In", "In", "In", "In", "In"], "positions_A": [[-8.12, 14.377, 23.463], [-6.236, 16.252, 21.104], [-8.129, 16.26, 22.274], [-6.249, 14.38, 22.284], [-8.105, 18.126, 23.471], [-6.242, 20.013, 21.108], [-8.129, 20.009, 22.288], [-6.247, 18.136, 22.274], [-4.396, 10.617, 23.461], [-2.514, 12.484, 21.107], [-4.378, 12.489, 22.284], [-2.507, 10.604, 22.285], [-4.373, 14.374, 23.462], [-2.516, 16.252, 21.094], [-4.371, 16.253, 22.291], [-2.507, 14.368, 22.258], [-4.37, 18.133, 23.46], [-2.497, 20.013, 21.106], [-4.374, 20.019, 22.28], [-2.503, 18.133, 22.264], [-0.608, 6.861, 23.48], [1.259, 8.752, 21.149], [-0.625, 8.74, 22.299], [1.256, 6.878, 22.282], [-0.64, 10.619, 23.481], [1.253, 12.494, 21.174], [-0.632, 12.49, 22.289], [1.254, 10.626, 22.314], [-0.655, 14.375, 23.468], [1.247, 16.237, 21.152], [-0.633, 16.243, 22.274], [1.251, 14.366, 22.316], [-7.917, 11.825, 17.972], [-4.956, 10.093, 17.886], [-2.209, 8.139, 18.015], [0.496, 6.166, 17.902], [-8.198, 8.766, 17.995], [-5.258, 6.933, 17.862], [-2.548, 4.969, 18.035], [0.164, 3.031, 17.869], [-8.468, 5.7, 17.986], [-5.598, 3.777, 17.901], [-2.898, 1.798, 18.006], [-0.128, -0.097, 17.885], [1.697, 4.564, 15.152], [-6.751, 10.197, 15.152], [-3.935, 8.319, 15.152], [-1.119, 6.442, 15.152], [-9.88, 8.945, 15.152], [-7.064, 7.068, 15.152], [-4.248, 5.19, 15.152], [-1.432, 3.313, 15.152], [-6.438, 13.326, 15.152], [-3.622, 11.448, 15.152], [-0.806, 9.571, 15.152], [2.01, 7.693, 15.152], [-0.047, 4.748, 12.44], [-8.496, 10.38, 12.44], [-5.679, 8.503, 12.44], [-2.863, 6.625, 12.44], [-0.36, 1.619, 12.44], [-8.808, 7.251, 12.44], [-5.992, 5.374, 12.44], [-3.176, 3.496, 12.44], [-8.183, 13.509, 12.44], [-5.366, 11.632, 12.44], [-2.55, 9.754, 12.44], [0.266, 7.877, 12.44], [-1.792, 4.932, 9.742], [1.025, 3.054, 9.742], [-7.424, 8.686, 9.742], [-4.608, 6.809, 9.742], [-2.104, 1.802, 9.742], [-10.553, 7.435, 9.742], [-7.737, 5.557, 9.742], [-4.921, 3.68, 9.742], [1.338, 6.183, 9.742], [-7.111, 11.816, 9.742], [-4.295, 9.938, 9.742], [-1.479, 8.061, 9.742], [-3.536, 5.115, 7.0], [-0.72, 3.238, 7.0], [-9.168, 8.87, 7.0], [-6.352, 6.993, 7.0], [-0.094, 9.496, 7.0], [2.722, 7.618, 7.0], [-5.726, 13.251, 7.0], [-2.91, 11.373, 7.0], [-0.407, 6.367, 7.0], [-8.856, 11.999, 7.0], [-6.039, 10.122, 7.0], [-3.223, 8.244, 7.0]]}, "structure_after_dft": {"cell_A": [[3.755, 7.51, 0.0], [-11.265, 7.51, 0.0], [0.0, 0.0, 30.481]], "symbols": ["Sn", "Sn", "O", "O", "Sn", "Sn", "O", "O", "Sn", "Sn", "O", "O", "Sn", "Sn", "O", "O", "Sn", "Sn", "O", "O", "Sn", "Sn", "O", "O", "Sn", "Sn", "O", "O", "Sn", "Sn", "O", "O", "In", "In", "In", "In", "In", "In", "In", "In", "In", "In", "In", "In", "In", "In", "In", "In", "In", "In", "In", "In", "In", "In", "In", "In", "In", "In", "In", "In", "In", "In", "In", "In", "In", "In", "In", "In", "In", "In", "In", "In", "In", "In", "In", "In", "In", "In", "In", "In", "In", "In", "In", "In", "In", "In", "In", "In", "In", "In", "In", "In"], "positions_A": [[-8.1, 14.372, 23.461], [-6.248, 16.267, 21.085], [-8.129, 16.265, 22.294], [-6.251, 14.384, 22.252], [-8.097, 18.119, 23.493], [-6.25, 20.015, 21.125], [-8.129, 20.006, 22.329], [-6.243, 18.137, 22.295], [-4.422, 10.623, 23.46], [-2.511, 12.478, 21.127], [-4.39, 12.486, 22.283], [-2.512, 10.603, 22.335], [-4.393, 14.378, 23.446], [-2.512, 16.239, 21.08], [-4.375, 16.252, 22.283], [-2.515, 14.362, 22.282], [-4.359, 18.129, 23.445], [-2.504, 20.015, 21.074], [-4.369, 20.02, 22.285], [-2.507, 18.128, 22.237], [-0.606, 6.852, 23.522], [1.246, 8.751, 21.187], [-0.628, 8.738, 22.36], [1.257, 6.873, 22.327], [-0.646, 10.623, 23.523], [1.248, 12.495, 21.214], [-0.637, 12.491, 22.332], [1.248, 10.624, 22.361], [-0.671, 14.381, 23.493], [1.252, 16.236, 21.191], [-0.639, 16.237, 22.296], [1.249, 14.364, 22.366], [-7.931, 11.811, 18.024], [-4.987, 10.077, 17.971], [-2.233, 8.124, 18.011], [0.5, 6.151, 17.981], [-8.227, 8.753, 18.016], [-5.313, 6.925, 17.976], [-2.571, 4.956, 18.014], [0.156, 3.023, 17.979], [-8.487, 5.685, 18.011], [-5.642, 3.768, 17.997], [-2.908, 1.783, 18.005], [-0.15, -0.107, 17.997], [1.697, 4.564, 15.182], [-6.751, 10.197, 15.182], [-3.935, 8.319, 15.182], [-1.119, 6.442, 15.182], [-9.88, 8.945, 15.182], [-7.064, 7.068, 15.182], [-4.248, 5.19, 15.182], [-1.432, 3.313, 15.182], [-6.438, 13.326, 15.182], [-3.622, 11.448, 15.182], [-0.806, 9.571, 15.182], [2.01, 7.693, 15.182], [-0.047, 4.748, 12.427], [-8.496, 10.38, 12.427], [-5.679, 8.503, 12.427], [-2.863, 6.625, 12.427], [-0.36, 1.619, 12.427], [-8.808, 7.251, 12.427], [-5.992, 5.374, 12.427], [-3.176, 3.496, 12.427], [-8.183, 13.509, 12.427], [-5.366, 11.632, 12.427], [-2.55, 9.754, 12.427], [0.266, 7.877, 12.427], [-1.792, 4.932, 9.697], [1.025, 3.054, 9.697], [-7.424, 8.686, 9.697], [-4.608, 6.809, 9.697], [-2.104, 1.802, 9.697], [-10.553, 7.435, 9.697], [-7.737, 5.557, 9.697], [-4.921, 3.68, 9.697], [1.338, 6.183, 9.697], [-7.111, 11.816, 9.697], [-4.295, 9.938, 9.697], [-1.479, 8.061, 9.697], [-3.536, 5.115, 6.932], [-0.72, 3.238, 6.932], [-9.168, 8.87, 6.932], [-6.352, 6.993, 6.932], [-0.094, 9.496, 6.932], [2.722, 7.618, 6.932], [-5.726, 13.251, 6.932], [-2.91, 11.373, 6.932], [-0.407, 6.367, 6.932], [-8.856, 11.999, 6.932], [-6.039, 10.122, 6.932], [-3.223, 8.244, 6.932]]}}], "run_times": ["starting structure from the learned potential PET-MAD, 2 runs (80 to 92 atoms): 29 to 42 s each on 16 vCPUs (AMD EPYC).", "r²SCAN+rVV10 relaxation in our DFT code, 2 runs (80 to 92 atoms): 334 to 475 s each on 16 vCPUs (AMD EPYC).", "r²SCAN+rVV10 single point in our DFT code, 2 runs (80 to 92 atoms): 197 to 295 s each on 60 vCPUs (AMD EPYC, Intel Xeon).", "r²SCAN+rVV10 single points on the whole and its two parts in our DFT code, 2 runs (80 to 92 atoms): 307 to 398 s each on 16 vCPUs (Intel Xeon)."]}